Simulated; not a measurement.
{"formula": "K2CoS2", "space_group": "Ibam", "property": "altermagnetism and spin splitting", "method": {"name": "r²SCAN+rVV10", "program": "dft", "known_error": "Its classing of a given order agreed with a second analysis for all 137 antiferromagnets in our tests, so it is as sure as the calculated order and structure."}, "notes": ["The remaining notes are on the crystal's structure and ground state.", "Without a U, the gap in r²SCAN+rVV10 of a compound with moments on an open d shell can be several times too narrow.", "r²SCAN+rVV10 can choose the wrong magnetic order, or give one to a crystal that really has none."], "values": {"is_altermagnet": false, "largest_spin_moment_within_a_sphere_μB": 2.24}, "structure": {"cell": {"a": 6.642, "b": 12.521, "c": 6.029}, "sites": [["K", "8j", 0.1629, 0.3533, 0], ["Co", "4a", 0, 0, 0.25], ["S", "8j", 0.184, 0.1008, 0]], "relaxed_in": "r²SCAN+rVV10", "starting_structure": "a calculated one from the Materials Project"}, "ground_state": {"method": "r²SCAN+rVV10", "program": "dft", "energy_above_hull_meV_per_atom": 0, "magnetic_order": "antiferromagnetic"}, "notes_on_the_results": {"notes": ["In the calculated order, spins are opposed in all of the Co–Co pairs at 3.01 Å. The real crystal's pattern can be another.", "It isn't an altermagnet, since an inversion takes one spin's atoms to the other's, which makes the two spins' bands the same at every k-point. None of the orders that were searched is one."]}}